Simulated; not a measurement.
{"formula": "MoN", "space_group": "P6_3mc", "property": "the elastic constants, and the bulk, shear and Young's moduli", "method": {"name": "small strains, starting from the crystal as relaxed in r²SCAN", "program": "our DFT code", "run_in": "r²SCAN", "as_run": ["Our DFT code strained the relaxed crystal, in r²SCAN."], "in_general": "The cell is strained slightly along each independent direction, its atoms are relaxed, and the elastic constants are read from the stresses, in the ground state's own method and magnetic order. The moduli are Hill's means for a dense polycrystal at 0 K. They say how a perfect crystal gives at first, and nothing of when it yields or breaks. Our DFT code, VASP or ABINIT gives the forces and stresses, and our own scripts fit the constants to them. Outside our DFT code they also relax the atoms, and they correct VASP's stress for its cutoff."}, "notes": ["Our DFT code strained the relaxed crystal, in r²SCAN."], "caution": "Some of these results are doubtful; see the notes after them.", "values": {"bulk_modulus_in_GPa": 358, "shear_modulus_in_GPa": 202, "Young's_modulus_in_GPa": 510}, "structure": {"cell": {"a": 5.737, "c": 5.638}, "sites": [["Mo", "2a", 0, 0, 0], ["Mo", "6c", 0.4858, 0.5142, 0.0066], ["N", "2b", "1/3", "2/3", 0.7313], ["N", "6c", 0.1665, 0.8335, 0.263]], "relaxed_in": "r²SCAN", "starting_structure": "a measured one from the Crystallography Open Database"}, "notes_on_the_results": {"notes": ["Elastic constants in GPa (atoms relaxed under strains of about 2%, x along a and y in the plane of a and b): C₁₁ = 550, C₁₂ = 250, C₁₃ = 224, C₃₃ = 752, C₄₄ = 253.", "A polycrystal, by Hill's mean: bulk modulus 358 GPa, shear modulus 202 GPa, Young's modulus 510 GPa, Poisson's ratio 0.26.", "A strain moves atoms by up to 0.13 Å, so a constant may depend on the strain's size."]}, "run_times": {"this_calculation": ["Our DFT code, r²SCAN relaxation in a fixed cell for the elastic constants, 7 runs (16 atoms, 12×12×12 k-mesh): from 1.8 min to 8.3 min (both of those: 4 steps) on 4 vCPUs, summing to 31 min.", "Our DFT code, r²SCAN relaxation in a fixed cell for the elastic constants, 3 runs (16 atoms, 12×12×12 k-mesh): from 92 s (10 steps) to 1.7 min (12 steps) on one H100 GPU, summing to 4.8 min.", "Our DFT code, r²SCAN relaxation in a fixed cell for the elastic constants (16 atoms, 12×12×12 k-mesh, 13 steps): 7.8 min on 16 vCPUs (AMD EPYC).", "Our DFT code, r²SCAN single point for the elastic constants (16 atoms, 12×12×12 k-mesh): 19 s on 16 vCPUs (AMD EPYC).", "Together these used 4.2 vCPU-hours and 4.8 min of an H100."]}}